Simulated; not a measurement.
{"material": "Pt₃Zn on InP(001)", "family": "metallic compounds on III–V and II–VI semiconductors", "design": {"semiconductor": "InP", "face": "(001)", "contact": "Pt3Zn"}, "name": "Pt₃Zn on InP(001)", "semiconductor": "InP", "semiconductor_face": "(001)", "contact": "Pt3Zn", "contact_structure": "relaxed from COD 1522607", "contact_space_group": "Pm-3m", "spin": "none, so any magnetic order is left out", "terminating_element": null, "segregated_element": null, "method": "Periodic cells of alternating semiconductor and contact, each with two interfaces and its own orientation of the contact, which takes the strain. The learned potential PET-MAD chose each cell's endings and arrangement. Our DFT code then relaxed all but the semiconductor's middle in r²SCAN (PAW, 480 eV). A barrier joins r²SCAN's Fermi level to the bulk's HSE06 band edges through the electrostatic potential in that middle, with spin–orbit coupling in the valence edge. It and the interface energy are means of the cell's two interfaces. The interface energy is against the bulk semiconductor and the strained contact, whose strain energy is the learned potential's, at the chemical potentials given, and against the pure element for any added atoms. A relaxation has settled once its forces are under 0.12 eV/Å and the next step promises under 0.03 eV, or once they are under 0.35 eV/Å and two steps have gained under 0.03 eV.", "check_against_measurements": {"summary": "This method failed its comparison with measurements on such contacts. Against 47 published barriers of cleanly laid contacts on III–V crystals, nearly all pure metals and two on an antimony-covered face, it was 0.30 eV off (root mean square), and 0.19 eV too low on average. The difference between two contacts on one crystal was 0.22 eV off, which is worse than the 0.17 eV of predicting none, though the difference between two semiconductors under one metal did beat that. These compounds, the ordered alloys and interface energies are unchecked. So these values are this method's, and aren't known to be a real contact's.", "properties": {}}, "notes": ["every interface is clean and at 0 K; the search lets the outer 3 to 4 Å of each crystal mix, which for a reactive metal can take up most or all of the contact, as that may be only 11 Å thick", "the search is short and can miss the lowest arrangement, and the barriers have no image lowering or band bending", "the k-mesh is shifted to leave out the zone's centre, so states at a band's very edge aren't sampled; a negative barrier means that the Fermi level lies in the band, and its size is rough", "VASP supplied the band edges' small steps from the k-mesh to the true extrema, and the spin–orbit shift"], "caution": "Some of these results are doubtful; see the notes after them.", "electron_barrier_eV": 0.36, "hole_barrier_eV": 0.97, "hse06_band_gap_eV": 1.34, "interface_energy_J_per_m2": -0.06, "values_are": "means over the cells", "cells_without_a_result": 0, "barrier_standard_error_eV": 0.1, "barrier_standard_error_is": "from the 0.14 eV by which such a contact's cells usually scatter", "chemical_potentials_against_the_elements_eV": {"In": -0.38, "P": -0.38, "Pt": -0.24, "Zn": -0.73}, "cells": [{"contact_face": "(110)", "contact_strains_percent": [1.7, -4.2], "area_angstrom2": 104.6, "formula": "In48P54Pt72Zn20", "electron_barrier_eV": 0.42, "hole_barrier_eV": 0.92, "interface_energy_J_per_m2": -0.07, "rough_electron_barriers_at_the_semiconductors_upper_and_lower_faces_from_the_field_in_its_middle_eV": [0.49, 0.35], "k_mesh": [4, 2, 1], "largest_force_eV_per_angstrom": 0.056, "relaxation_settled": true, "thickest_mixed_layer_angstrom": 4.2, "contact_atoms": 92, "contact_atoms_over_3.6_angstrom_from_the_semiconductors": 39, "structure_from_the_learned_potential": {"lattice_angstrom": [[4.174, 8.349, 0.0], [-8.349, 8.349, 0.0], [-1.718, -2.146, 37.573]], "species": ["Pt", "Pt", "Pt", "Pt", "Pt", "Pt", "Pt", "Pt", "Pt", "Pt", "Zn", "Zn", "Zn", "Zn", "Pt", "Pt", "Pt", "Pt", "P", "Zn", "Pt", "P", "P", "Pt", "Pt", "P", "Pt", "Pt", "Pt", "Pt", "In", "P", "Pt", "Pt", "In", "In", "Pt", "In", "In", "In", "Pt", "P", "P", "P", "P", "P", "P", "P", "In", "In", "In", "In", "In", "In", "P", "P", "P", "P", "P", "P", "In", "In", "In", "In", "In", "In", "P", "P", "P", "P", "P", "P", "In", "In", "In", "In", "In", "In", "P", "P", "P", "P", "P", "P", "In", "In", "In", "In", "In", "In", "P", "P", "P", "P", "P", "P", "In", "In", "In", "In", "In", "In", "P", "P", "P", "P", "P", "P", "In", "In", "In", "In", "In", "In", "P", "P", "P", "P", "P", "P", "In", "In", "In", "In", "In", "Pt", "In", "Pt", "P", "Pt", "Pt", "Pt", "P", "P", "P", "Pt", "P", "P", "Pt", "Pt", "Pt", "Pt", "Pt", "Pt", "Pt", "Pt", "Pt", "Pt", "Pt", "Zn", "Zn", "Zn", "Zn", "Zn", "Pt", "Pt", "Pt", "Pt", "Pt", "Pt", "Pt", "Pt", "Pt", "Pt", "Zn", "Zn", "Zn", "Zn", "Zn", "Pt", "Pt", "Pt", "Pt", "Pt", "Pt", "Pt", "Pt", "Pt", "Pt", "Pt", "Pt", "Pt", "Pt", "Pt", "Zn", "Zn", "Zn", "Zn", "Zn", "Pt", "Pt", "Pt", "Pt", "Pt"], "cartesian_positions_angstrom": [[-0.513, 9.927, -15.951], [-2.668, 5.632, -15.881], [2.01, 5.027, -15.856], [-0.12, 0.765, -15.826], [-3.034, 15.032, -15.848], [-3.896, 8.344, -15.773], [-5.025, 10.847, -15.752], [0.734, 7.493, -15.743], [-1.687, 12.487, -15.776], [-1.402, 3.202, -15.689], [1.025, 2.892, -14.564], [-5.004, 6.274, -14.599], [-4.034, 12.944, -14.508], [-1.772, 7.609, -14.458], [-0.441, 5.378, -14.335], [-2.657, 10.332, -14.23], [3.085, 7.115, -14.298], [-6.299, 8.783, -14.221], [-0.361, 11.295, -14.176], [2.46, 9.801, -13.83], [-2.822, 4.243, -13.494], [0.98, 6.983, -13.354], [-4.136, 8.705, -13.368], [-0.092, 9.181, -13.22], [1.925, 4.786, -13.009], [-7.957, 8.136, -12.778], [-4.962, 10.799, -12.746], [-1.444, 12.791, -12.8], [-3.617, 6.723, -12.485], [-3.81, 14.206, -12.138], [-0.425, 3.85, -12.02], [-3.372, 11.996, -11.652], [-0.67, 1.261, -11.376], [1.165, 7.928, -11.171], [-0.07, 10.928, -11.14], [-1.491, 7.422, -10.93], [-2.56, 4.936, -10.798], [-6.436, 10.346, -10.572], [2.42, 5.723, -10.516], [-5.703, 6.256, -10.617], [-2.497, 10.766, -9.928], [2.052, 10.457, -9.741], [1.88, 8.389, -8.928], [-6.216, 8.278, -9.042], [-2.025, 4.094, -8.763], [-6.193, 12.292, -8.794], [-2.124, 8.758, -8.827], [-2.001, 12.699, -8.82], [0.008, -0.08, -7.557], [0.093, 4.153, -7.344], [-0.116, 8.396, -7.313], [0.029, 12.521, -7.315], [-4.226, 8.376, -7.44], [-4.094, 12.499, -7.357], [-0.001, 2.001, -5.955], [-0.004, 6.261, -5.907], [0.008, 10.452, -5.84], [-4.168, 6.306, -5.912], [-4.174, 10.419, -5.886], [-4.183, 14.623, -5.929], [-6.262, 6.262, -4.428], [-6.262, 10.436, -4.428], [2.087, 6.262, -4.428], [-2.087, 2.087, -4.428], [-2.087, 6.262, -4.428], [-2.087, 10.436, -4.428], [-6.262, 8.349, -2.952], [2.087, 4.174, -2.952], [2.087, 8.349, -2.952], [-2.087, 4.174, -2.952], [-2.087, 8.349, -2.952], [-2.087, 12.524, -2.952], [0.0, 12.524, -1.476], [-4.174, 8.349, -1.476], [-4.174, 12.524, -1.476], [0.0, 0.0, -1.476], [0.0, 4.174, -1.476], [0.0, 8.349, -1.476], [-4.174, 6.262, 0.0], [-4.174, 10.436, 0.0], [-4.174, 14.611, 0.0], [0.0, 2.087, 0.0], [0.0, 6.262, 0.0], [0.0, 10.436, 0.0], [-2.087, 2.087, 1.476], [-2.087, 6.262, 1.476], [-2.087, 10.436, 1.476], [-2.087, 14.611, 1.476], [-6.262, 10.436, 1.476], [2.087, 6.262, 1.476], [-2.087, 4.174, 2.952], [-2.087, 8.349, 2.952], [-2.087, 12.524, 2.952], [-6.262, 8.349, 2.952], [2.087, 4.174, 2.952], [2.087, 8.349, 2.952], [0.0, 0.0, 4.428], [0.0, 4.174, 4.428], [0.0, 8.349, 4.428], [-4.174, 4.174, 4.428], [-4.174, 8.349, 4.428], [-4.174, 12.524, 4.428], [-0.025, 2.092, 5.876], [0.07, 6.266, 5.929], [0.002, 10.434, 5.884], [-4.232, 6.261, 5.944], [-4.16, 10.439, 5.897], [-4.179, 14.597, 5.909], [-2.168, 14.662, 7.477], [-6.276, 10.436, 7.319], [2.154, 6.289, 7.478], [-2.109, 2.057, 7.363], [-2.069, 6.236, 7.309], [-2.064, 10.479, 7.362], [-2.061, 8.339, 8.743], [-2.138, 4.161, 8.82], [-6.448, 8.462, 8.921], [1.992, 4.115, 8.872], [-2.134, 12.51, 8.923], [2.405, 8.428, 8.959], [0.108, 8.169, 10.051], [-4.199, 8.257, 10.177], [-4.282, 12.065, 10.306], [-0.125, 3.424, 10.278], [-4.186, 4.411, 10.366], [0.098, 0.62, 10.471], [-4.014, 14.897, 11.439], [-4.184, 10.136, 12.084], [-6.516, 9.624, 12.188], [-4.255, 6.481, 12.134], [-0.182, 6.524, 12.164], [-2.218, 3.207, 12.266], [-1.867, 10.223, 12.282], [2.69, 9.224, 12.347], [1.374, 4.875, 12.358], [0.332, 9.252, 12.479], [-2.169, 5.52, 12.443], [-2.058, 13.834, 12.915], [-4.798, 12.782, 12.967], [-0.584, 11.969, 13.014], [0.371, 2.921, 13.092], [-2.221, 8.178, 13.241], [2.301, 6.991, 13.262], [-6.357, 7.772, 13.566], [-0.642, 0.75, 14.503], [-5.726, 10.569, 14.438], [-3.133, 5.679, 14.53], [-2.631, 12.498, 14.676], [-0.003, 7.447, 14.756], [-4.28, 8.356, 14.778], [-1.988, 3.268, 14.828], [-1.23, 9.982, 14.876], [-3.946, 14.85, 14.867], [1.202, 4.986, 14.883], [-5.534, 6.256, 15.968], [1.159, 9.544, 16.014], [0.311, 2.828, 16.037], [-0.177, 12.067, 16.028], [-4.905, 12.749, 16.046], [-1.015, 5.35, 16.186], [-3.55, 10.39, 16.15], [-6.832, 8.717, 16.177], [2.294, 7.075, 16.158], [-2.251, 7.787, 16.165], [-0.771, 0.752, 17.493], [-3.327, 5.719, 17.492], [-5.814, 10.738, 17.539], [0.056, 7.436, 17.569], [-2.45, 12.46, 17.447], [-3.695, 14.896, 17.479], [-2.034, 3.221, 17.5], [-4.539, 8.242, 17.549], [1.264, 4.934, 17.586], [-1.165, 9.889, 17.499], [2.392, 7.001, 18.938], [-0.174, 11.98, 18.869], [-6.841, 8.631, 18.966], [-1.024, 5.248, 19.009], [-3.446, 10.318, 18.957], [1.131, 9.497, 18.951], [-5.568, 6.143, 18.894], [0.255, 2.783, 18.91], [-2.254, 7.759, 18.922], [-4.735, 12.818, 18.874], [-2.047, 3.185, 20.395], [-4.541, 8.252, 20.339], [1.313, 4.903, 20.333], [-1.154, 9.85, 20.271], [-3.694, 14.944, 20.355], [-0.772, 0.722, 20.385], [-3.325, 5.65, 20.364], [-5.759, 10.757, 20.314], [0.074, 7.368, 20.323], [-2.45, 12.461, 20.297]]}, "structure_relaxed_in_r2scan": {"lattice_angstrom": [[4.174, 8.349, 0.0], [-8.349, 8.349, 0.0], [-1.692, -2.158, 37.586]], "species": ["Pt", "Pt", "Pt", "Pt", "Pt", "Pt", "Pt", "Pt", "Pt", "Pt", "Zn", "Zn", "Zn", "Zn", "Pt", "Pt", "Pt", "Pt", "P", "Zn", "Pt", "P", "P", "Pt", "Pt", "P", "Pt", "Pt", "Pt", "Pt", "In", "P", "Pt", "Pt", "In", "In", "Pt", "In", "In", "In", "Pt", "P", "P", "P", "P", "P", "P", "P", "In", "In", "In", "In", "In", "In", "P", "P", "P", "P", "P", "P", "In", "In", "In", "In", "In", "In", "P", "P", "P", "P", "P", "P", "In", "In", "In", "In", "In", "In", "P", "P", "P", "P", "P", "P", "In", "In", "In", "In", "In", "In", "P", "P", "P", "P", "P", "P", "In", "In", "In", "In", "In", "In", "P", "P", "P", "P", "P", "P", "In", "In", "In", "In", "In", "In", "P", "P", "P", "P", "P", "P", "In", "In", "In", "In", "In", "Pt", "In", "Pt", "P", "Pt", "Pt", "Pt", "P", "P", "P", "Pt", "P", "P", "Pt", "Pt", "Pt", "Pt", "Pt", "Pt", "Pt", "Pt", "Pt", "Pt", "Pt", "Zn", "Zn", "Zn", "Zn", "Zn", "Pt", "Pt", "Pt", "Pt", "Pt", "Pt", "Pt", "Pt", "Pt", "Pt", "Zn", "Zn", "Zn", "Zn", "Zn", "Pt", "Pt", "Pt", "Pt", "Pt", "Pt", "Pt", "Pt", "Pt", "Pt", "Pt", "Pt", "Pt", "Pt", "Pt", "Zn", "Zn", "Zn", "Zn", "Zn", "Pt", "Pt", "Pt", "Pt", "Pt"], "cartesian_positions_angstrom": [[-0.526, 9.892, -15.93], [-2.69, 5.673, -15.789], [1.996, 5.003, -15.84], [-0.158, 0.797, -15.818], [-3.101, 15.054, -15.87], [-3.919, 8.339, -15.72], [-5.032, 10.842, -15.757], [0.765, 7.466, -15.773], [-1.748, 12.461, -15.758], [-1.428, 3.254, -15.712], [0.998, 2.886, -14.576], [-5.108, 6.28, -14.611], [-4.063, 12.948, -14.537], [-1.715, 7.704, -14.527], [-0.457, 5.405, -14.29], [-2.649, 10.292, -14.125], [3.086, 7.157, -14.223], [-6.322, 8.787, -14.221], [-0.379, 11.302, -14.214], [2.439, 9.862, -13.837], [-2.798, 4.125, -13.449], [0.945, 7.038, -13.416], [-4.194, 8.691, -13.323], [-0.084, 9.215, -13.147], [1.932, 4.816, -13.03], [-7.918, 8.141, -12.749], [-4.979, 10.797, -12.732], [-1.467, 12.778, -12.822], [-3.58, 6.652, -12.587], [-3.811, 14.199, -12.14], [-0.385, 3.905, -11.964], [-3.373, 11.982, -11.674], [-0.621, 1.29, -11.358], [1.213, 7.92, -11.159], [0.015, 11.088, -11.157], [-1.502, 7.558, -11.065], [-2.493, 5.041, -10.772], [-6.394, 10.318, -10.541], [2.407, 5.657, -10.532], [-5.694, 6.28, -10.683], [-2.433, 10.776, -9.964], [2.07, 10.432, -9.748], [1.926, 8.387, -8.927], [-6.188, 8.251, -9.037], [-2.032, 4.074, -8.76], [-6.208, 12.275, -8.771], [-2.115, 8.775, -8.855], [-2.003, 12.722, -8.849], [0.046, -0.087, -7.551], [0.075, 4.141, -7.323], [-0.101, 8.362, -7.349], [0.014, 12.504, -7.315], [-4.201, 8.372, -7.438], [-4.086, 12.499, -7.353], [-0.001, 1.986, -5.951], [-0.007, 6.257, -5.906], [0.0, 10.425, -5.861], [-4.166, 6.294, -5.916], [-4.169, 10.415, -5.889], [-4.184, 14.62, -5.928], [-6.262, 6.262, -4.428], [-6.262, 10.436, -4.428], [2.087, 6.262, -4.428], [-2.087, 2.087, -4.428], [-2.087, 6.262, -4.428], [-2.087, 10.436, -4.428], [-6.262, 8.349, -2.952], [2.087, 4.174, -2.952], [2.087, 8.349, -2.952], [-2.087, 4.174, -2.952], [-2.087, 8.349, -2.952], [-2.087, 12.524, -2.952], [0.0, 12.524, -1.476], [-4.174, 8.349, -1.476], [-4.174, 12.524, -1.476], [0.0, 0.0, -1.476], [0.0, 4.174, -1.476], [0.0, 8.349, -1.476], [-4.174, 6.262, 0.0], [-4.174, 10.436, 0.0], [-4.174, 14.611, 0.0], [0.0, 2.087, 0.0], [0.0, 6.262, 0.0], [0.0, 10.436, 0.0], [-2.087, 2.087, 1.476], [-2.087, 6.262, 1.476], [-2.087, 10.436, 1.476], [-2.087, 14.611, 1.476], [-6.262, 10.436, 1.476], [2.087, 6.262, 1.476], [-2.087, 4.174, 2.952], [-2.087, 8.349, 2.952], [-2.087, 12.524, 2.952], [-6.262, 8.349, 2.952], [2.087, 4.174, 2.952], [2.087, 8.349, 2.952], [0.0, 0.0, 4.428], [0.0, 4.174, 4.428], [0.0, 8.349, 4.428], [-4.174, 4.174, 4.428], [-4.174, 8.349, 4.428], [-4.174, 12.524, 4.428], [-0.031, 2.092, 5.876], [0.067, 6.269, 5.92], [0.009, 10.433, 5.881], [-4.247, 6.266, 5.935], [-4.18, 10.438, 5.891], [-4.192, 14.598, 5.9], [-2.182, 14.678, 7.465], [-6.288, 10.437, 7.33], [2.144, 6.295, 7.475], [-2.105, 2.048, 7.379], [-2.078, 6.237, 7.29], [-2.074, 10.47, 7.331], [-2.066, 8.343, 8.721], [-2.163, 4.167, 8.804], [-6.481, 8.459, 8.918], [1.982, 4.125, 8.874], [-2.156, 12.509, 8.887], [2.395, 8.407, 8.976], [0.084, 8.156, 10.063], [-4.205, 8.281, 10.144], [-4.281, 12.169, 10.32], [-0.135, 3.538, 10.288], [-4.226, 4.395, 10.348], [0.079, 0.59, 10.498], [-3.618, 14.881, 11.614], [-4.216, 10.18, 12.045], [-6.541, 9.722, 12.139], [-4.272, 6.462, 12.042], [-0.207, 6.525, 12.205], [-2.203, 3.178, 12.208], [-1.944, 10.189, 12.385], [2.683, 9.21, 12.331], [1.46, 4.968, 12.311], [0.311, 9.252, 12.452], [-2.193, 5.515, 12.403], [-1.352, 14.013, 13.87], [-4.746, 12.842, 12.978], [-0.567, 11.864, 12.998], [0.428, 3.031, 13.059], [-2.234, 8.166, 13.342], [2.283, 7.043, 13.24], [-6.38, 7.864, 13.499], [-0.61, 0.805, 14.451], [-5.682, 10.621, 14.446], [-3.191, 5.622, 14.476], [-2.668, 12.33, 14.617], [-0.001, 7.444, 14.795], [-4.325, 8.406, 14.857], [-1.992, 3.206, 14.807], [-1.239, 9.945, 14.972], [-3.942, 14.853, 14.835], [1.195, 4.998, 14.881], [-5.545, 6.167, 16.109], [1.161, 9.516, 16.037], [0.32, 2.824, 16.002], [-0.149, 11.997, 16.073], [-4.89, 12.772, 16.016], [-1.053, 5.308, 16.12], [-3.58, 10.393, 16.228], [-6.83, 8.702, 16.148], [2.306, 7.076, 16.124], [-2.27, 7.738, 16.176], [-0.754, 0.745, 17.507], [-3.323, 5.678, 17.566], [-5.834, 10.737, 17.559], [0.059, 7.393, 17.576], [-2.446, 12.425, 17.511], [-3.708, 14.904, 17.5], [-2.018, 3.196, 17.521], [-4.54, 8.219, 17.591], [1.267, 4.916, 17.565], [-1.174, 9.849, 17.554], [2.376, 6.988, 18.914], [-0.177, 11.934, 18.917], [-6.842, 8.634, 18.967], [-1.024, 5.264, 18.981], [-3.45, 10.293, 19.005], [1.13, 9.487, 18.975], [-5.588, 6.13, 18.959], [0.248, 2.792, 18.92], [-2.248, 7.753, 18.938], [-4.725, 12.817, 18.868], [-2.042, 3.189, 20.41], [-4.542, 8.217, 20.362], [1.3, 4.907, 20.319], [-1.166, 9.86, 20.321], [-3.692, 14.936, 20.367], [-0.759, 0.711, 20.362], [-3.325, 5.616, 20.364], [-5.771, 10.772, 20.309], [0.083, 7.373, 20.314], [-2.446, 12.428, 20.334]]}}, {"contact_face": "(100)", "contact_strains_percent": [-4.2, -4.2], "area_angstrom2": 69.7, "formula": "In32P36Pt49Zn15", "electron_barrier_eV": 0.31, "hole_barrier_eV": 1.03, "interface_energy_J_per_m2": -0.06, "rough_electron_barriers_at_the_semiconductors_upper_and_lower_faces_from_the_field_in_its_middle_eV": [0.37, 0.24], "k_mesh": [4, 4, 1], "largest_force_eV_per_angstrom": 0.113, "relaxation_settled": true, "thickest_mixed_layer_angstrom": 1.7, "contact_atoms": 64, "contact_atoms_over_3.6_angstrom_from_the_semiconductors": 30, "structure_from_the_learned_potential": {"lattice_angstrom": [[8.349, 0.0, 0.0], [0.0, 8.349, 0.0], [3.689, -0.471, 38.265]], "species": ["Zn", "Zn", "Zn", "Zn", "Zn", "Pt", "Pt", "Pt", "Pt", "Pt", "Pt", "Pt", "P", "P", "P", "P", "Pt", "Pt", "Pt", "Pt", "Pt", "Pt", "In", "In", "In", "In", "P", "P", "P", "P", "In", "In", "In", "In", "P", "P", "P", "P", "In", "In", "In", "In", "P", "P", "P", "P", "In", "In", "In", "In", "P", "P", "P", "P", "In", "In", "In", "In", "P", "P", "P", "P", "In", "In", "In", "In", "P", "P", "P", "P", "In", "In", "In", "In", "P", "P", "P", "P", "In", "In", "In", "In", "Pt", "Pt", "Pt", "Pt", "Pt", "P", "P", "P", "Pt", "Pt", "P", "Pt", "Pt", "Pt", "Pt", "Zn", "Zn", "Zn", "Zn", "Zn", "Pt", "Pt", "Pt", "Pt", "Pt", "Pt", "Pt", "Pt", "Pt", "Pt", "Zn", "Zn", "Zn", "Zn", "Zn", "Pt", "Pt", "Pt", "Pt", "Pt", "Pt", "Pt", "Pt", "Pt", "Pt", "Pt", "Pt", "Pt", "Pt", "Pt"], "cartesian_positions_angstrom": [[1.218, 3.74, -15.361], [7.895, 6.953, -15.239], [2.798, 0.418, -15.184], [6.076, 1.947, -15.092], [4.62, 5.3, -15.095], [5.285, 7.823, -15.112], [7.093, 4.345, -15.06], [0.175, 1.131, -15.043], [2.188, 6.264, -15.035], [3.669, 2.89, -14.973], [6.438, 6.147, -13.165], [1.504, 2.737, -13.018], [8.17, 4.416, -13.002], [3.522, 3.851, -12.881], [4.995, 8.073, -12.861], [0.241, 0.491, -12.84], [0.769, 6.474, -12.66], [7.181, 2.413, -12.604], [2.507, 0.178, -12.529], [3.674, 6.063, -12.519], [4.564, 1.951, -12.259], [6.972, 8.194, -11.291], [5.635, 5.952, -10.545], [2.51, 2.047, -10.443], [2.122, 6.297, -10.344], [6.086, 2.207, -10.128], [6.285, 8.259, -8.932], [2.1, 4.133, -8.944], [2.068, 0.03, -8.862], [6.228, 4.266, -8.754], [4.107, 4.171, -7.326], [4.169, 8.32, -7.428], [0.058, 4.186, -7.391], [-0.026, 8.35, -7.397], [4.169, 6.271, -5.901], [4.177, 2.053, -5.918], [0.012, 6.265, -5.915], [-0.006, 2.093, -5.925], [6.262, 2.087, -4.428], [6.262, 6.262, -4.428], [2.087, 2.087, -4.428], [2.087, 6.262, -4.428], [6.262, 4.174, -2.952], [6.262, 0.0, -2.952], [2.087, 4.174, -2.952], [2.087, 0.0, -2.952], [0.0, 8.349, -1.476], [0.0, 4.174, -1.476], [4.174, 8.349, -1.476], [4.174, 4.174, -1.476], [0.0, 2.087, 0.0], [0.0, 6.262, 0.0], [4.174, 2.087, 0.0], [4.174, 6.262, 0.0], [2.087, 6.262, 1.476], [2.087, 2.087, 1.476], [6.262, 6.262, 1.476], [6.262, 2.087, 1.476], [2.087, 0.0, 2.952], [2.087, 4.174, 2.952], [6.262, 0.0, 2.952], [6.262, 4.174, 2.952], [4.174, 4.174, 4.428], [4.174, 8.349, 4.428], [0.0, 4.174, 4.428], [0.0, 0.0, 4.428], [4.178, 6.267, 5.897], [4.185, 2.081, 5.933], [-0.012, 6.27, 5.927], [0.004, 2.076, 5.879], [6.308, 2.029, 7.381], [6.232, 6.275, 7.401], [2.056, 2.09, 7.37], [2.105, 6.304, 7.37], [2.057, 4.205, 8.803], [6.321, 4.141, 8.835], [2.028, 0.022, 8.896], [6.202, 8.333, 8.943], [4.161, 3.81, 10.149], [0.014, 4.399, 10.373], [8.296, 8.077, 10.429], [4.047, 0.326, 10.447], [3.444, 2.349, 12.37], [0.274, 6.23, 12.415], [3.357, 6.808, 12.545], [5.025, 4.565, 12.561], [5.689, 0.469, 12.6], [2.543, 4.639, 12.76], [6.558, 2.72, 12.774], [6.341, 6.518, 12.762], [0.51, 3.374, 12.765], [0.08, 0.584, 12.99], [2.322, 0.471, 13.066], [3.712, 0.738, 14.878], [2.397, 3.8, 14.866], [5.865, 5.767, 14.888], [7.384, 2.336, 14.921], [4.907, 3.172, 14.988], [8.274, 4.826, 14.951], [6.383, 8.295, 15.077], [0.698, 7.557, 15.096], [3.297, 6.44, 15.102], [7.388, 6.546, 16.962], [4.04, 4.799, 16.961], [0.687, 3.164, 17.004], [5.647, 1.546, 16.967], [2.32, 8.183, 17.024], [8.177, 0.7, 17.026], [4.846, 7.361, 16.99], [1.522, 5.668, 16.789], [6.561, 4.032, 16.982], [3.141, 2.312, 17.057], [6.55, 8.199, 19.013], [3.187, 6.492, 18.994], [8.203, 4.85, 18.996], [4.857, 3.183, 19.052], [1.503, 1.481, 19.068], [0.702, 7.3, 19.014], [5.681, 5.683, 19.028], [2.322, 4.009, 19.036], [7.361, 2.37, 19.077], [4.065, 0.652, 19.063], [7.37, 6.536, 21.021], [4.029, 4.86, 21.064], [0.693, 3.162, 21.164], [5.703, 1.522, 21.117], [2.349, 8.162, 21.06], [8.2, 0.679, 21.117], [4.875, 7.361, 21.134], [1.511, 5.657, 21.095], [6.569, 4.054, 21.099], [3.184, 2.316, 21.066]]}, "structure_relaxed_in_r2scan": {"lattice_angstrom": [[8.349, 0.0, 0.0], [0.0, 8.349, 0.0], [3.708, -0.419, 38.283]], "species": ["Zn", "Zn", "Zn", "Zn", "Zn", "Pt", "Pt", "Pt", "Pt", "Pt", "Pt", "Pt", "P", "P", "P", "P", "Pt", "Pt", "Pt", "Pt", "Pt", "Pt", "In", "In", "In", "In", "P", "P", "P", "P", "In", "In", "In", "In", "P", "P", "P", "P", "In", "In", "In", "In", "P", "P", "P", "P", "In", "In", "In", "In", "P", "P", "P", "P", "In", "In", "In", "In", "P", "P", "P", "P", "In", "In", "In", "In", "P", "P", "P", "P", "In", "In", "In", "In", "P", "P", "P", "P", "In", "In", "In", "In", "Pt", "Pt", "Pt", "Pt", "Pt", "P", "P", "P", "Pt", "Pt", "P", "Pt", "Pt", "Pt", "Pt", "Zn", "Zn", "Zn", "Zn", "Zn", "Pt", "Pt", "Pt", "Pt", "Pt", "Pt", "Pt", "Pt", "Pt", "Pt", "Zn", "Zn", "Zn", "Zn", "Zn", "Pt", "Pt", "Pt", "Pt", "Pt", "Pt", "Pt", "Pt", "Pt", "Pt", "Pt", "Pt", "Pt", "Pt", "Pt"], "cartesian_positions_angstrom": [[1.214, 3.709, -15.378], [7.896, 6.95, -15.233], [2.797, 0.357, -15.169], [6.064, 1.916, -15.062], [4.613, 5.277, -15.115], [5.289, 7.787, -15.095], [7.1, 4.299, -15.034], [0.189, 1.138, -15.056], [2.172, 6.213, -15.001], [3.628, 2.872, -14.929], [6.44, 6.129, -13.163], [1.508, 2.72, -13.026], [8.236, 4.453, -13.027], [3.538, 3.804, -12.822], [4.998, 8.057, -12.872], [0.256, 0.526, -12.865], [0.74, 6.548, -12.665], [7.193, 2.474, -12.594], [2.532, 0.173, -12.491], [3.703, 6.033, -12.53], [4.611, 1.909, -12.269], [6.973, 8.235, -11.326], [5.66, 5.978, -10.55], [2.443, 2.061, -10.475], [2.148, 6.333, -10.371], [6.134, 2.23, -10.12], [6.259, 8.267, -8.931], [2.096, 4.155, -8.964], [2.068, 0.047, -8.855], [6.237, 4.299, -8.749], [4.101, 4.181, -7.343], [4.166, 8.331, -7.427], [0.07, 4.19, -7.392], [-0.033, 8.343, -7.406], [4.168, 6.277, -5.895], [4.175, 2.066, -5.914], [0.012, 6.267, -5.906], [-0.008, 2.09, -5.924], [6.262, 2.087, -4.428], [6.262, 6.262, -4.428], [2.087, 2.087, -4.428], [2.087, 6.262, -4.428], [6.262, 4.174, -2.952], [6.262, 0.0, -2.952], [2.087, 4.174, -2.952], [2.087, 0.0, -2.952], [0.0, 8.349, -1.476], [0.0, 4.174, -1.476], [4.174, 8.349, -1.476], [4.174, 4.174, -1.476], [0.0, 2.087, 0.0], [0.0, 6.262, 0.0], [4.174, 2.087, 0.0], [4.174, 6.262, 0.0], [2.087, 6.262, 1.476], [2.087, 2.087, 1.476], [6.262, 6.262, 1.476], [6.262, 2.087, 1.476], [2.087, 0.0, 2.952], [2.087, 4.174, 2.952], [6.262, 0.0, 2.952], [6.262, 4.174, 2.952], [4.174, 4.174, 4.428], [4.174, 8.349, 4.428], [0.0, 4.174, 4.428], [0.0, 0.0, 4.428], [4.168, 6.265, 5.899], [4.172, 2.082, 5.926], [-0.03, 6.268, 5.916], [-0.011, 2.082, 5.878], [6.29, 2.033, 7.385], [6.222, 6.285, 7.413], [2.044, 2.084, 7.37], [2.082, 6.296, 7.362], [2.034, 4.202, 8.805], [6.298, 4.144, 8.853], [1.979, 0.01, 8.877], [6.161, 8.35, 8.944], [4.135, 3.775, 10.163], [-0.005, 4.356, 10.407], [8.261, 8.15, 10.442], [3.977, 0.271, 10.434], [3.443, 2.275, 12.337], [0.161, 6.246, 12.376], [3.447, 6.722, 12.498], [5.116, 4.419, 12.603], [5.613, 0.381, 12.587], [2.647, 4.555, 12.772], [6.666, 2.561, 12.751], [6.276, 6.479, 12.75], [0.56, 3.451, 12.822], [0.084, 0.59, 12.998], [2.346, 0.36, 13.027], [3.694, 0.783, 14.856], [2.434, 3.793, 14.888], [5.867, 5.771, 14.877], [7.418, 2.33, 14.931], [4.928, 3.167, 15.027], [8.248, 4.813, 14.95], [6.384, 8.307, 15.069], [0.702, 7.625, 15.102], [3.335, 6.508, 15.072], [7.397, 6.566, 16.951], [4.039, 4.846, 16.961], [0.706, 3.204, 17.026], [5.668, 1.548, 16.963], [2.338, 8.216, 17.036], [8.189, 0.728, 17.065], [4.853, 7.39, 16.987], [1.536, 5.71, 16.705], [6.554, 4.041, 17.005], [3.171, 2.35, 17.11], [6.566, 8.203, 19.054], [3.193, 6.53, 19.022], [8.202, 4.866, 19.003], [4.872, 3.203, 19.062], [1.524, 1.511, 19.084], [0.722, 7.304, 18.999], [5.663, 5.711, 19.016], [2.327, 4.065, 19.051], [7.38, 2.374, 19.095], [4.095, 0.674, 19.076], [7.384, 6.538, 21.023], [4.035, 4.894, 21.099], [0.691, 3.184, 21.207], [5.73, 1.532, 21.156], [2.366, 8.189, 21.072], [8.22, 0.69, 21.142], [4.895, 7.378, 21.152], [1.526, 5.681, 21.126], [6.562, 4.069, 21.076], [3.198, 2.353, 21.051]]}}], "notes_on_the_results": {"notes": ["in cells 1 and 2 the two interfaces together are rich in the semiconductor's anions, as the search could choose among a face's endings and add atoms; a real contact with fewer to draw on could have another barrier", "the chemical potentials given are in the middle of the range that the two crystals allow; the search could add or remove atoms at those, as if from a reservoir, and the interface energy includes what that gained; had the two crystals been their only source, with pure elements left over, the same cells would give about 0.3 J/m², or less if those elements reacted in turn", "in all of its cells the two crystals have mixed, so the interface isn't abrupt: the barrier there is that of the mixed layer found, and not of the contact's own crystal and face, and the interface energy includes the heat of that reaction, as far as this thin cell and short search let it go"]}, "run_times": ["structure search with the learned potential PET-MAD, 2 runs (132 to 194 atoms): 835 to 1,275 s each on 16 vCPUs (AMD EPYC).", "r²SCAN relaxation in our DFT code, 2 runs (132 to 194 atoms): 226 to 492 s each on 16 vCPUs (AMD EPYC).", "r²SCAN single point in our DFT code (194 atoms): 303 s on 60 vCPUs (AMD EPYC).", "r²SCAN single point in our DFT code (132 atoms): 275 s on 16 vCPUs (Intel Xeon)."]}